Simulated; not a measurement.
{"formula": "CuSbS3", "space_group": "R-3", "property": "point defect", "of": {"defect": "Sb on S's site"}, "method": {"name": "HSE06 supercell at one k-point, with the atoms held where r²SCAN+rVV10 left them after a search in PBEsol, and corrected for its size", "program": "VASP 6.6.1, with our DFT code for the band gap and the permittivities, and pydefect 0.10.1 for the correction"}, "notes": ["Only the nearest neighbours are listed, so longer bonds may be left out.", "The remaining notes are on the crystal's structure and ground state.", "r²SCAN+rVV10 puts Cu's and Ag's filled d levels too high, so such a compound's gap is typically 0.6 to 1.1 eV too narrow, and can close."], "caution": "Some of these results are doubtful; see the notes after them.", "structure": {"cell": {"a": 6.282, "c": 18.16}, "sites": [["Cu", "6c", 0, 0, 0.0752], ["Sb", "6c", 0, 0, 0.3345], ["S", "18f", 0.0033, 0.3522, 0.9168]], "relaxed_in": "r²SCAN+rVV10", "starting_structure": "a calculated one from the Alexandria database"}, "values": {"host_band_gap_eV": 0.87, "stable_charges": null, "transition_levels": [{"charges": "+3/0", "above_valence_band_eV": null, "below_conduction_band_eV": null}]}, "ground_state": {"method": "r²SCAN+rVV10", "program": "our DFT code", "energy_above_hull_meV_per_atom": 38, "magnetic_order": "none"}, "notes_on_the_results": {"notes": ["Charges from +3 to −1 were calculated, in a supercell of 60 atoms whose images lie 11.3 Å apart. There, at one mean-value k-point, away from Γ, VASP relaxed 17 defect structures with PBEsol, and then, with r²SCAN+rVV10, the best at each charge that the defect held. A relaxation stops, often at its first step in the second functional, once it is predicted to gain under 4 meV more in the first or 8 meV in the second, and that gain is counted. One that runs out of steps may have up to 50 meV left. The size correction (after Kumagai and Oba) uses a static permittivity of 7.3 to 18.4 by axis, from our DFT code's perturbation theory with r²SCAN. That functional gives this crystal a direct gap of only 0.34 eV, so the permittivity is a rough one, from a coarse k-mesh that avoids the points of high symmetry.", "VASP then ran HSE06 on five of the defect's structures and on the perfect cell, with the atoms held. Those are the states that were stable in r²SCAN or might become so, and the hybrid hasn't tested any other charge. The valence-band top is the perfect cell's highest level, moved by r²SCAN's step from its k-point to the true top, and the gap of 0.9 eV is HSE06's by our DFT code. These values leave out spin–orbit coupling, which narrows the ground state's gap by 0.02 eV.", "A carrier that is widely spread in r²SCAN isn't shown to be localised in the hybrid. In so small a cell its exchange with itself and the size correction then make its level too deep, so that isn't settled.", "A charge of −1 isn't counted, since its last carriers may belong to the host, and stay near the defect only in so small a cell. But it may be a real state of the defect.", "As the Fermi level rises through the gap, the defect's charge seems to go from +3 to 0, then −1. (+3/0) isn't settled, and came out 0.29 eV above the valence-band top and 0.58 eV below the conduction-band bottom. It takes more than one electron at once, but there the charge +2 lies 0.01 eV higher and +1 lies 0.07 eV higher, so near that a negative U isn't shown. (0/−1) isn't settled, and came out 0.76 eV above the valence-band top and 0.11 eV below the conduction-band bottom.", "Counting from the valence-band top, the study from r²SCAN+rVV10's energies, in the same gap, has (+3/+2) at 0.26 eV; (+2/+1) at 0.41 eV; (+1/0) at 0.77 eV.", "At a charge of −1, it has 2 S at 2.53 to 2.86 Å, 2 Cu at 2.58 to 2.85 Å and 1 Sb at 2.91 Å, where S had 1 Cu at 2.21 Å and 2 Sb at 2.54 Å (of which 1 Sb is now 3.58 Å away), and lies 1.2 Å off the site. At a charge of 0, with one unpaired electron and 36% of the atoms' spin on one Sb and one Cu, it has 2 S at 2.50 to 2.78 Å, 2 Cu at 2.68 to 2.82 Å and 1 Sb at 2.99 Å, where S had 1 Cu at 2.21 Å and 2 Sb at 2.54 Å (of which 1 Sb is now 3.68 Å away), and lies 1.3 Å off the site. At a charge of +3, it has 2 S at 2.44 to 2.48 Å and 2 Cu at 2.65 to 2.95 Å, where S had 1 Cu at 2.21 Å and 2 Sb at 2.54 Å (of which 2 Sb are now 4.03 to 4.10 Å away), and lies 1.5 Å off the site.", "That near the valence-band top, and at so high a charge, (+3/0) may not lie in the gap at all, given the error of the correction for the cell's size."], "on_the_method": {"known_error": "This sort of defect wasn't checked systematically, but donors' levels deeper than 0.1 eV were 0.3 eV from measured ones on average, and anion vacancies' 0.5 eV."}}, "run_times": {"this_property": ["Our DFT code, r²SCAN single point, 2 runs (10 atoms): 8 s (4×4×4 k-mesh) and 12 s (200 k-points) on 4 vCPUs (AMD EPYC).", "Our DFT code, r²SCAN single point with band energies (10 atoms, 100 k-points, bands at 112 k-points): 9 s on 16 vCPUs (AMD EPYC).", "Our DFT code, r²SCAN single point with band energies (10 atoms, 100 k-points, bands at 13 k-points): 15 s on 4 vCPUs (AMD EPYC).", "Our DFT code, HSE06 single point with band energies (10 atoms, 81 k-points, bands at 2 k-points): 77 s on 16 vCPUs (AMD EPYC).", "Our DFT code, HSE06 single point (10 atoms, 81 k-points): 57 s on 16 vCPUs (AMD EPYC).", "Our DFT code, r²SCAN single point with band energies (10 atoms, 98 k-points, bands at 4 k-points): 6 s on 4 vCPUs (AMD EPYC).", "Our DFT code, r²SCAN DFPT permittivity and Born charges with their ground state (10 atoms, 50 k-points): 2.4 min on 16 vCPUs (AMD EPYC).", "Our DFT code, r²SCAN DFPT Γ-point phonons with their ground state (10 atoms, 50 k-points): 8.3 min on 16 vCPUs (AMD EPYC).", "pydefect, finite-size charge corrections, 22 runs: 2 to 4 s each on 4 vCPUs (AMD EPYC), summing to 59 s.", "Its runs, timed or not, include those on the perfect crystal, and the semilocal search for the defect's structures."]}}